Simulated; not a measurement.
{"formula": "YScO3", "space_group": "P6_3cm", "property": "phonon spectrum", "method": {"name": "harmonic phonons by finite displacements in r²SCAN", "program": "The DFT code for the forces and phonopy 4.13 for the interpolation, with our own scripts for the force constants and sums", "known_error": "In our tests of r²SCAN on insulators without moments, the highest optical frequency at Γ, without any longitudinal shift, was typically 1.3% from the measured one (91 crystals) and the entropy at 298 K 1.2% (62), with nine in ten within about 6 and 4%, but one soft polar mode was 30% too low."}, "notes": ["The force constants are from frozen waves at 4 distinct wavevectors, on a superlattice that is at least 12 Å across.", "The LO–TO splitting is from Born charges and ε∞ found by perturbation theory with r²SCAN.", "The optical frequencies at Γ are without the shift of the longitudinal modes.", "The sums over the modes are given whether or not the crystal survives to each temperature, and leave out anharmonicity and thermal expansion.", "An instability between the calculated wavevectors could be missed, as could a weak one to a uniform strain.", "The Debye temperature is that of a Debye spectrum with the same mean frequency, and can lie far from the usual one, which rests on the sound waves.", "The dispersion's lines are in the reciprocal axes of the conventional cell, and run from Γ up to the wave that doubles the primitive cell. A point with * is interpolated, which is least sure for the lowest branches, and can make a real mode imaginary. At ζ = 0 the longitudinal modes have their shift for that direction.", "The remaining notes are on the crystal's structure and ground state.", "The gap in r²SCAN is typically 20 to 30% too narrow, by our tests."], "caution": "The crystal's structure or ground state is in some doubt; see the notes after the results.", "values": {"has_imaginary_modes": false, "highest_frequency_cm-1": 714, "optical_frequencies_at_gamma_cm-1": [91, 92, 92, 118, 118, 124, 137, 141, 141, 142, 187, 194, 194, 198, 199, 199, 214, 226, 226, 227, 229, 229, 255, 265, 270, 270, 270, 270, 287, 294, 294, 296, 296, 300, 306, 306, 309, 309, 310, 338, 347, 347, 350, 350, 350, 366, 366, 377, 377, 379, 390, 393, 393, 393, 400, 400, 405, 409, 439, 439, 442, 443, 443, 451, 467, 467, 470, 470, 488, 488, 496, 496, 503, 506, 506, 506, 509, 509, 509, 526, 619, 619, 620, 620, 637, 655, 706], "highest_longitudinal_frequency_at_gamma_cm-1": 714, "frequencies_at_zone_boundary_cm-1": {"A": [57, 57, 57, 57, 105, 105, 109, 109, 134, 134, 134, 134, 143, 143, 194, 194, 194, 194, 231, 231, 231, 231, 239, 239, 239, 239, 263, 263, 263, 263, 267, 267, 300, 300, 300, 300, 309, 309, 309, 309, 332, 332, 336, 336, 349, 349, 349, 349, 369, 369, 369, 369, 388, 388, 390, 390, 397, 397, 397, 397, 450, 450, 450, 450, 450, 450, 458, 458, 458, 458, 493, 493, 493, 493, 506, 506, 508, 508, 509, 509, 509, 509, 620, 620, 620, 620, 646, 646, 711, 711], "M": [97, 100, 119, 121, 131, 134, 135, 140, 142, 144, 144, 147, 160, 171, 177, 181, 182, 189, 193, 194, 198, 200, 203, 215, 226, 229, 236, 248, 264, 264, 268, 274, 274, 277, 312, 316, 318, 318, 323, 325, 326, 329, 329, 330, 332, 342, 344, 349, 358, 361, 364, 366, 377, 378, 390, 393, 398, 400, 402, 413, 423, 434, 437, 438, 447, 448, 462, 462, 464, 466, 470, 475, 478, 479, 480, 483, 497, 516, 530, 547, 582, 583, 610, 611, 627, 632, 653, 655, 657, 660], "L": [115, 115, 118, 118, 128, 128, 132, 132, 135, 135, 145, 145, 169, 169, 180, 180, 188, 188, 193, 193, 193, 193, 223, 223, 233, 233, 234, 234, 257, 257, 266, 266, 274, 274, 318, 318, 320, 320, 325, 325, 326, 326, 336, 336, 339, 339, 347, 347, 357, 357, 364, 364, 373, 373, 390, 390, 397, 397, 401, 401, 434, 434, 439, 439, 448, 448, 461, 461, 465, 465, 476, 476, 480, 480, 481, 481, 498, 498, 543, 543, 599, 599, 599, 599, 629, 629, 654, 654, 658, 658]}, "dispersion_cm-1": {"(ζ, 0, 0)": {"ζ = 0": [0, 0, 0, 91, 92, 92, 118, 118, 124, 137, 141, 141, 142, 187, 193, 193, 198, 199, 199, 214, 226, 226, 227, 229, 229, 255, 265, 270, 270, 270, 270, 287, 294, 296, 296, 298, 300, 306, 309, 309, 310, 338, 347, 347, 350, 350, 350, 366, 366, 377, 377, 379, 384, 390, 393, 393, 400, 400, 405, 409, 418, 439, 439, 442, 443, 445, 451, 467, 467, 470, 476, 488, 496, 496, 503, 503, 506, 506, 506, 509, 509, 526, 619, 619, 620, 620, 637, 655, 663, 706], "ζ = 1/4*": [61, 64, 97, 107, 108, 111, 128, 135, 137, 139, 152, 154, 173, 176, 176, 180, 186, 189, 203, 204, 210, 213, 224, 225, 235, 237, 239, 246, 248, 258, 258, 269, 295, 297, 302, 306, 309, 311, 315, 321, 327, 334, 335, 336, 341, 346, 354, 359, 361, 365, 373, 373, 383, 386, 392, 394, 395, 397, 404, 415, 419, 432, 442, 442, 447, 454, 456, 459, 461, 464, 472, 478, 484, 484, 489, 493, 494, 510, 529, 536, 545, 556, 617, 624, 624, 630, 631, 663, 666, 677], "ζ = 1/2": [97, 100, 119, 121, 131, 134, 135, 140, 142, 144, 144, 147, 160, 171, 177, 181, 182, 189, 193, 194, 198, 200, 203, 215, 226, 229, 236, 248, 264, 264, 268, 274, 274, 277, 312, 316, 318, 318, 323, 325, 326, 329, 329, 330, 332, 342, 344, 349, 358, 361, 364, 366, 377, 378, 390, 393, 398, 400, 402, 413, 423, 434, 437, 438, 447, 448, 462, 462, 464, 466, 470, 475, 478, 479, 480, 483, 497, 516, 530, 547, 582, 583, 610, 611, 627, 632, 653, 655, 657, 660]}, "(ζ, ζ, 0)": {"ζ = 0": [0, 0, 0, 91, 92, 92, 118, 118, 124, 137, 141, 141, 142, 187, 193, 193, 198, 199, 199, 214, 226, 226, 227, 229, 229, 255, 265, 270, 270, 270, 270, 287, 294, 296, 296, 298, 300, 306, 309, 309, 310, 338, 347, 347, 350, 350, 350, 366, 366, 377, 377, 379, 384, 390, 393, 393, 400, 400, 405, 409, 418, 439, 439, 442, 443, 445, 451, 467, 467, 470, 476, 488, 496, 496, 503, 503, 506, 506, 506, 509, 509, 526, 619, 619, 620, 620, 637, 655, 663, 706], "ζ = 1/3*": [101, 101, 113, 118, 118, 132, 134, 137, 137, 150, 150, 153, 159, 159, 172, 172, 173, 184, 185, 185, 185, 218, 218, 223, 228, 228, 242, 242, 255, 272, 287, 287, 290, 305, 312, 312, 317, 317, 318, 318, 324, 324, 327, 332, 332, 334, 342, 342, 362, 362, 372, 375, 375, 379, 381, 390, 390, 398, 398, 409, 430, 430, 430, 440, 440, 440, 466, 466, 469, 469, 473, 474, 474, 475, 476, 489, 489, 495, 567, 567, 568, 593, 596, 596, 644, 644, 645, 650, 650, 656], "ζ = 1/2": [97, 100, 119, 121, 131, 134, 135, 140, 142, 144, 144, 147, 160, 171, 177, 181, 182, 189, 193, 194, 198, 200, 203, 215, 226, 229, 236, 248, 264, 264, 268, 274, 274, 277, 312, 316, 318, 318, 323, 325, 326, 329, 329, 330, 332, 342, 344, 349, 358, 361, 364, 366, 377, 378, 390, 393, 398, 400, 402, 413, 423, 434, 437, 438, 447, 448, 462, 462, 464, 466, 470, 475, 478, 479, 480, 483, 497, 516, 530, 547, 582, 583, 610, 611, 627, 632, 653, 655, 657, 660]}, "(0, 0, ζ)": {"ζ = 0": [0, 0, 0, 91, 92, 92, 118, 118, 124, 141, 141, 142, 144, 187, 193, 193, 198, 199, 199, 226, 226, 227, 229, 229, 237, 265, 270, 270, 270, 270, 272, 287, 294, 294, 296, 296, 300, 306, 306, 309, 309, 310, 343, 347, 347, 350, 350, 350, 366, 366, 377, 377, 379, 390, 393, 393, 393, 400, 400, 408, 439, 439, 442, 443, 443, 451, 467, 467, 470, 470, 488, 488, 496, 496, 503, 506, 506, 506, 509, 509, 509, 512, 619, 619, 620, 620, 637, 655, 706, 714], "ζ = 1/4*": [30, 30, 54, 80, 80, 97, 120, 125, 125, 140, 140, 141, 143, 153, 194, 194, 197, 197, 223, 228, 228, 230, 230, 230, 239, 254, 266, 266, 266, 266, 270, 276, 297, 297, 299, 299, 307, 307, 309, 309, 313, 322, 342, 345, 348, 348, 350, 350, 366, 366, 374, 374, 381, 390, 392, 395, 395, 399, 399, 400, 443, 443, 446, 446, 446, 451, 464, 464, 465, 465, 490, 490, 495, 495, 504, 506, 507, 507, 508, 509, 509, 510, 619, 619, 620, 620, 640, 652, 708, 713], "ζ = 1/2": [57, 57, 57, 57, 105, 105, 109, 109, 134, 134, 134, 134, 143, 143, 194, 194, 194, 194, 231, 231, 231, 231, 239, 239, 239, 239, 263, 263, 263, 263, 267, 267, 300, 300, 300, 300, 309, 309, 309, 309, 332, 332, 336, 336, 349, 349, 349, 349, 369, 369, 369, 369, 388, 388, 390, 390, 397, 397, 397, 397, 450, 450, 450, 450, 450, 450, 458, 458, 458, 458, 493, 493, 493, 493, 506, 506, 508, 508, 509, 509, 509, 509, 620, 620, 620, 620, 646, 646, 711, 711]}}, "density_of_states": {"bin_width_cm-1": 40, "percent_of_modes": [0, 1, 4, 8, 8, 8, 6, 7, 11, 11, 5, 11, 6, 3, 2, 4, 4, 0]}, "mean_frequency_cm-1": 347, "mean_frequency_by_element_cm-1": {"Y": 188, "Sc": 302, "O": 415}, "debye_temperature_of_the_mean_frequency_K": 666, "widest_gap_cm-1": 0, "zero_point_energy_meV_per_atom": 64.6, "vibrational_free_energy_meV_per_atom": {"50 K": 65, "100 K": 64, "200 K": 56, "298 K": 41, "600 K": -41, "1000 K": -207}, "vibrational_entropy_J_per_K_mol_atoms": {"50 K": 0.7, "100 K": 3.5, "200 K": 11.1, "298 K": 18.1, "600 K": 33.3, "1000 K": 45.5}, "isochoric_heat_capacity_J_per_K_mol_atoms": {"50 K": 1.9, "100 K": 6.9, "200 K": 15.3, "298 K": 19.5, "600 K": 23.3, "1000 K": 24.3}, "isochoric_specific_heat_at_298_K_J_per_g_K": 0.535, "mean_on_site_force_constant_N_per_m": {"Y": 227, "Sc": 285, "O": 179}, "rms_displacement_along_one_axis_at_298_K_Å": {"Y": 0.064, "Sc": 0.062, "O": 0.074}, "rms_displacement_along_one_axis_at_0_K_Å": {"Y": 0.035, "Sc": 0.039, "O": 0.054}, "rms_displacement_by_axis_at_298_K_Å": {"Y": {"c": 0.071, "perpendicular to c": 0.06}, "Sc": {"c": 0.06, "perpendicular to c": 0.064}, "O": {"c": 0.074, "perpendicular to c": 0.074}}}, "structure": {"cell": {"a": 6.168, "c": 12.178}, "sites": [["Y", "2a", 0, 0, 0], ["Y", "4b", "1/3", "2/3", 0.0382], ["Sc", "6c", 0.3337, 0, 0.2726], ["O", "2a", 0, 0, 0.2979], ["O", "4b", "1/3", "2/3", 0.2532], ["O", "6c", 0.3081, 0, 0.105], ["O", "6c", 0.3588, 0, 0.4392]], "relaxed_in": "r²SCAN", "starting_structure": "a calculated one from the Materials Project"}, "ground_state": {"method": "r²SCAN", "program": "dft", "energy_above_hull_meV_per_atom": 24, "magnetic_order": "none"}, "notes_on_the_results": {"notes": ["The zone's boundary is listed only where a wave doubles the cell. The softest mode there has 54% of its kinetic energy on Y, 23% on O and 23% on Sc, and moves the atoms mostly perpendicular to c.", "The spectrum has no gap wider than 6 cm⁻¹.", "The remaining notes are on the crystal's structure and ground state.", "Another structure of this formula, one from the Materials Project in space group Pnma, lies 9 meV per atom below the crystal."]}, "run_times": {"this_property": ["r²SCAN single point (30 atoms, 32 k-points): 40 s on 4 vCPUs (AMD EPYC).", "r²SCAN single point, 80 runs: from 10 s (30 atoms, 32 k-points) to 41 s (60 atoms, 16 k-points) on 16 vCPUs (AMD EPYC), summing to 29 min.", "r²SCAN DFPT permittivity and Born charges with their ground state (30 atoms, 32 k-points, further k-points of its own for the field's response): 19 s on 16 vCPUs (AMD EPYC).", "phonopy, phonon spectrum and thermal properties from given force constants (30 atoms): 6 s on 4 vCPUs (AMD EPYC).", "phonopy, phonon density of states from given force constants (30 atoms): 3 s on 4 vCPUs (AMD EPYC).", "phonopy, phonon dispersion from given force constants (30 atoms): 2 s on 4 vCPUs (AMD EPYC).", "Together these used 7.9 vCPU-hours."]}}